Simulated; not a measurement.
{"formula": "La2Ni3", "space_group": "Immm", "property": "orbital make-up of the electronic states", "method": {"name": "r²SCAN, with Löwdin's projections of the states", "program": "our DFT code", "known_error": "In our tests on 61 crystals, our DFT code and VASP agreed within 0.05 eV on a centre and 1 point on a share nine times in ten, but another choice of orbitals often changes a share by 10 to 60% of itself, and typically moves a centre by 0.1 eV, or by 0.3 for an early metal's d and 0.7 for a metal's p."}, "notes": ["Our DFT code projects the states on free atoms' orbitals, made orthogonal by Löwdin's method, and our own script averages over energy, so counts and shares are approximate.", "A shell's centre is the mean energy of the middle 80% of its filled states, over all its element's atoms, and its marks are the means around their 10% and 90% points. Its count includes its share of the bonds, so a formally empty shell has one too.", "Energies are from the Fermi level, and states are counted down to −12 eV, or −17 for La 5d. A shell may have gaps between its marks, so its centre is a mean and needn't be a level. Weight in a distant band can pull a mark far out, and the centre too.", "Densities of states are of both spins, and are converged to about 5%, except beside narrow peaks and in dips. Those at the Fermi level are averaged over about 0.1 eV, so beside a steep edge they take in its tail.", "The rest of the states lies in shells that aren't named, such as most elements' outer s, or in no orbital, as between the atoms. Most metals' empty p shells aren't projected on, so their neighbours' counts and shares take in part of that weight.", "The d shell of La is wide enough to take in part of the neighbours' states, so its weight in the filled states and at the Fermi level can be too high.", "The f shell of La is empty in the free atom, so its count is mixed in from other states, and its weight in the filled states and at the Fermi level depends much on the projection."], "caution": "The crystal's structure or ground state is in some doubt; see the notes after the results.", "structure": {"cell": {"a": 4.47, "b": 5.016, "c": 8.466}, "sites": [["La", "4i", 0, 0, 0.3114], ["Ni", "2b", 0, 0.5, 0.5], ["Ni", "4g", 0, 0.2351, 0]], "relaxed_in": "r²SCAN", "starting_structure": "a calculated one from the Alexandria database"}, "values": {"filled_shells": {"La 5d": {"electrons_per_atom": 2.5, "centre_eV": -2.32, "lower_mark_eV": -4.2, "upper_mark_eV": -0.4}, "La 4f": {"electrons_per_atom": 0.2, "centre_eV": -1.7, "lower_mark_eV": -3.1, "upper_mark_eV": -0.3}, "Ni 3d": {"electrons_per_atom": 8.8, "centre_eV": -1.87, "lower_mark_eV": -2.9, "upper_mark_eV": -0.9}}, "states_at_the_fermi_level_per_eV_per_atom": 0.53, "mean_states_per_eV_per_atom_in_ranges_from_the_fermi_level": {"−1.5 to 0 eV": 1.47, "−0.3 to 0 eV": 0.67, "0 to 0.3 eV": 0.8, "0 to 1.5 eV": 0.88}, "shares_at_the_fermi_level_percent": {"La 5d": 42, "Ni 3d": 35, "La 4f": 5, "the rest": 18}, "states_at_the_fermi_level_per_eV_per_atom_of_its_element": {"La 5d": 0.56, "La 4f": 0.064, "Ni 3d": 0.31}}, "ground_state": {"method": "r²SCAN", "program": "our DFT code", "energy_above_hull_meV_per_atom": 2, "magnetic_order": "antiferromagnetic"}, "notes_on_the_results": {"notes": ["Within 1.5 eV of the Fermi level the density of states, per eV and atom and averaged over about 0.1 eV, is highest (3.07) at the lower end of that range. Within 1.5 eV of the Fermi level it is lowest (0.53) at −0.05 eV.", "The remaining notes are on the crystal's structure and ground state.", "Only some starts reach its moments, and DFT often gives such a metal moments that the real one lacks, so this one's may not be real."]}, "run_times": {"this_property": ["Our DFT code, r²SCAN single point with density of states (10 atoms, 9×9×9 k-mesh, 17×17×17 k-mesh for the density of states, spin-polarised): 4.5 min on 16 vCPUs (Intel Xeon)."]}}